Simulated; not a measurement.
{"formula": "SrHfN2", "space_group": "P4/nmm", "property": "spin–orbit splittings at the band edges", "method": {"name": "r²SCAN with spin–orbit coupling", "program": "dft", "known_error": "In our tests on 11 semiconductors with no atom heavier than tellurium, r²SCAN's split-off energies were typically 5% under the measured ones (in Carrier and Wei, arXiv:cond-mat/0403409), while its gaps are usually too narrow, and its spin splittings have had only one test against measurement (Sakano et al., arXiv:1205.3005)."}, "notes": ["The bands, and so the gap, were made self-consistent with spin–orbit coupling, with no atom moved.", "The crystal has an inversion, which with time reversal keeps every level twofold, so no band's spins are split.", "The remaining notes are on the crystal's structure and ground state.", "The gap in r²SCAN is typically 20 to 30% too narrow, by our tests."], "caution": "The crystal's structure or ground state is in some doubt; see the notes after the results.", "structure": {"origin_choice": 2, "cell": {"a": 4.027, "c": 8.218}, "sites": [["Sr", "2c", 0.25, 0.25, 0.3574], ["Hf", "2c", 0.25, 0.25, 0.9072], ["N", "2a", 0.75, 0.25, 0], ["N", "2c", 0.25, 0.25, 0.6651]], "relaxed_in": "r²SCAN", "starting_structure": "a calculated one from the Open Quantum Materials Database"}, "values": {"r²SCAN_gap_without_the_coupling_eV": 1.97, "r²SCAN_gap_with_the_coupling_eV": 1.9, "valence_top_at": "Γ", "conduction_bottom_at": "Γ", "valence_spin_splitting_meV": 0, "valence_spin_splitting_coefficient_α_eV_Å": 0, "conduction_spin_splitting_meV": 0, "conduction_spin_splitting_coefficient_α_eV_Å": 0}, "ground_state": {"method": "r²SCAN", "program": "dft", "energy_above_hull_meV_per_atom": 0, "magnetic_order": "none"}, "notes_on_the_results": {"notes": ["Without the coupling, neither edge is a threefold level that lies clear of the other bands, so no split-off energy is given.", "The remaining notes are on the crystal's structure and ground state.", "Only estimates put some other structures of this formula higher, so one may still be lower. They rest partly on stored DFT results in the DFT code's r²SCAN+rVV10, shifted by a fit to the scale of the DFT code's r²SCAN, and partly on a structure that a learned potential relaxed, and DFT didn't."]}, "run_times": {"this_property": ["r²SCAN+SOC single point with band energies (8 atoms, 64 k-points, with a search for the band edges over many further k-points): 9 s on 16 vCPUs (AMD EPYC)."]}}